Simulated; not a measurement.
{"formula": "Ba2MgBiSb", "space_group": "Cmc2_1", "property": "point defect", "of": {"defect": "Mg vacancy"}, "method": {"name": "r²SCAN+rVV10 supercell at one k-point, searched from several starting structures in PBEsol, corrected for its size, and set against HSE06's band edges", "program": "VASP 6.6.1, with our DFT code for the band edges and the permittivity, and pydefect 0.10.1 for the correction", "known_error": "This sort of defect wasn't checked systematically, but donors' levels deeper than 0.1 eV were 0.4 eV from measured ones on average, and anion vacancies' 0.6 eV, and localised holes were up to 0.8 eV too deep; formation energies were 0.5 eV off for Schottky and Frenkel pairs, nearly all in halides, and a like calculation of neutral oxygen vacancies was 0.8 eV off."}, "notes": ["Charges from +4 to −2 were calculated, in a supercell of 50 atoms whose images lie 12.8 Å apart. There, at one mean-value k-point, away from Γ, VASP relaxed 31 defect structures with PBEsol, and then, with r²SCAN+rVV10, the best at each charge that the defect held. A relaxation stops, often at its first step in the second functional, once it is predicted to gain under 4 meV more in the first or 8 meV in the second, and that gain is counted. One that runs out of steps may have up to 50 meV left. The size correction (after Kumagai and Oba) uses a static permittivity of 15.3 to 15.9 by axis.", "At a charge of 0 or above, the vacancy's holes can bond the anions around it in many ways. So further starting structures brought those anions together, or moved one towards the empty site. The most promising new structures, if any, were also relaxed in r²SCAN+rVV10, and count where it finds them clearly lower. A still lower one isn't ruled out.", "The remaining notes are on the crystal's structure and ground state.", "The ground state's two gaps alone don't show whether spin–orbit coupling has inverted the bands.", "Without spin–orbit coupling, the gap in r²SCAN+rVV10 of a compound of Pb, Bi or Po can be far wider than the real one, as it is in PbTe and Bi₂Te₃.", "With spin–orbit coupling a gap in r²SCAN+rVV10 is usually too narrow, unless the bands are inverted, so it needn't be nearer the real one than the gap without."], "caution": "Some of these results are doubtful; see the notes after them.", "structure": {"cell": {"a": 4.957, "b": 18.597, "c": 8.423}, "sites": [["Ba", "4a", 0, 0.033, 0], ["Ba", "4a", 0, 0.2022, 0.3171], ["Mg", "4a", 0, 0.4085, 0.145], ["Bi", "4a", 0, 0.1693, 0.7258], ["Sb", "4a", 0, 0.44, 0.7946]], "relaxed_in": "r²SCAN+rVV10", "starting_structure": "a calculated one from the Open Quantum Materials Database"}, "values": {"host_band_gap_eV": 1.19, "stable_charges": null, "transition_levels": [{"charges": "0/-1", "above_valence_band_eV": null, "below_conduction_band_eV": null}, {"charges": "-1/-2", "above_valence_band_eV": 0.35, "below_conduction_band_eV": 0.84}], "formation_energy_with_fermi_level_at_valence_band_top_eV": {"0": null, "-1": 2.09, "-2": 2.45}, "formation_energy_with_fermi_level_in_mid_gap_eV": 1.25, "growth_for_these_energies": {"favours_the_defect": "most", "chemical_potentials_from_elements_at_0_K_eV": {"Mg": -0.6}, "in_equilibrium_with": ["the phases into which the crystal would decompose, in its place", "solid Ba₂MgBi₂ (structure by analogy)", "solid Ba₂MgSb₂ (structure by analogy)", "solid Ba₅Bi₄ (structure by analogy)", "solid BaMg₂Sb₂ from the Materials Project"]}, "opposite_growth": {"chemical_potentials_from_elements_at_0_K_eV": {"Mg": 0.0}, "in_equilibrium_with": ["the phases into which the crystal would decompose, in its place", "elemental Mg"], "adds_to_formation_energy_eV": 0.6}, "unpaired_electrons": {"-1": 1, "-2": 0}}, "ground_state": {"method": "r²SCAN+rVV10", "program": "our DFT code", "energy_above_hull_meV_per_atom": 5, "magnetic_order": "none"}, "notes_on_the_results": {"notes": ["Aligned by the mean electrostatic potential, HSE06's valence-band top lies 0.17 eV below r²SCAN+rVV10's, and its conduction-band bottom 0.10 eV above r²SCAN+rVV10's, whose gap is 0.92 eV with the supercell's settings. These values leave out spin–orbit coupling, which narrows the ground state's gap by 0.30 eV. Unless it is said below, a deep level stays put while those edges move, so its depth changes by that edge's shift.", "The level (0/−1) isn't given: a further hole may well be held like the one before it, but this method can't show how deeply. At the level (−1/−2) the hole is localised on a single Bi (one with 5 Ba and 1 Mg neighbours), though it is at the point of spreading. Its energy is taken from the orbital that it empties, in the distorted cell with that orbital filled, since r²SCAN would spread it out, and moves with the valence-band top from r²SCAN to HSE06. In our tests holes that spread this far over their neighbours came out 0.2 to 0.3 eV too deep in a cell of the usual size.", "At a charge of −2, its 2 nearest Bi (at first 2.95 Å away) move about 0.05 Å outwards, and its 2 nearest Sb (at first 3.01 to 3.09 Å away) move about 0.25 Å outwards. At a charge of +3, with one unpaired electron and 31% of the atoms' spin on one Bi, one Bi atom nearby moves 2.8 Å, into the empty site, and then has 2 Sb at 3.08 to 3.12 Å, 1 Bi at 3.11 Å and 2 Ba at 3.66 to 3.72 Å. At a charge of −1 the defect has the localised hole. 51% of its orbital is on one Bi. The Bi's bond to Mg, of 2.88 Å, lengthens by 0.15 Å, and its 5 bonds to Ba, of 3.39 to 4.01 Å, lengthen by between 0.05 and 0.12 Å.", "These energies put the crystal 5 meV per atom above its competing phases of other formulas, which is within the functional's error, so it is taken as level with them, which narrows the chemical potentials' range or fixes them.", "The following capture's numbers are only for information, and aren't settled, since the carrier is loosely trapped, and in GaN such a one's emission came out 0.8 eV too low. At a charge of −1 the defect can capture an electron from the conduction-band bottom, which frees 0.84 eV. The atoms then move, by 3.0 amu^½ Å in mass-weighted distance, and give 0.23 eV to phonons, so the emission peaks at 0.61 eV. Of that relaxation, 0.08 eV is the correction for the cell's size, mostly for the ions' polarisation beyond it. The motion and its forces are only those within the cell. By the forces that set off that motion, the phonons' mean energy is 18 meV, and so the Huang–Rhys factor is 13. That makes the band 0.15 eV wide at half its height in the cold, and 0.26 eV at 300 K. The two states' parabolas cross 0.41 eV up, which is the classical barrier to capture without light. Any error in HSE06's gap passes into these energies.", "These further numbers aren't settled. By r²SCAN+rVV10's own states, at +4, +3, +2, +1, 0, −1 and −2, without the trapped one, (0/−1) lies 0.02 eV inside the valence band, and (+2/−1) lies 0.13 eV above the valence-band top. A carrier in a wide orbital is counted from its band edge there, and moves with it from r²SCAN to HSE06. The energy of so spread a hole depends on the cell. At its one k-point, the perfect crystal's highest filled level lies 0.18 eV below the valence-band top.", "Whether a charge more positive than 0 is stable isn't known, since that turns on an energy that this method can't give.", "These numbers aren't settled, and are only for information. The charges that came out stable are +3, −1 and −2. With the Fermi level at the valence-band top, the formation energy came out at 2.00 eV at a charge of +4, 1.76 eV at +3, 1.85 eV at +2, 1.99 eV at +1 and 2.07 eV or less at 0. A bound isn't a run's energy, but that of the next charge with a weakly bound carrier added. Counted from the valence-band top, the runs put the level (+3/−1) at 0.08 eV.", "At a charge of +3 it has in effect become Bi on Mg's site beside a vacancy of Bi. No barrier to that change was calculated, so a plain vacancy may persist, with other levels. Only the nearest neighbours are listed, so longer bonds may be left out.", "Another form of this crystal is 1 meV per atom lower, so this one may be unstable to a distortion that this supercell can't hold."]}, "run_times": {"this_property": ["Our DFT code, r²SCAN single point, 2 runs (10 atoms): 15 s (24 k-points) and 37 s (144 k-points) on 4 vCPUs (AMD EPYC).", "Our DFT code, r²SCAN single point with band energies, 2 runs (10 atoms, 24 k-points): 18 s (bands at 9 k-points) and 37 s (bands at 47 k-points) on 4 vCPUs (AMD EPYC).", "Our DFT code, HSE06 single point with band energies (10 atoms, 48 k-points, bands at 2 k-points): 1.8 min on 32 vCPUs (AMD EPYC).", "Our DFT code, r²SCAN single point with band energies (10 atoms, 48 k-points, bands at 4 k-points): 18 s on 4 vCPUs (AMD EPYC).", "Our DFT code, r²SCAN DFPT Γ-point phonons, permittivity and Born charges with their ground state (10 atoms, 60 k-points, 225-point k-mesh for the density and further k-points of its own for the field's response): 2.5 min on 16 vCPUs (AMD EPYC).", "pydefect, finite-size charge corrections, 32 runs: 2 to 6 s each on 4 vCPUs (AMD EPYC), summing to 78 s.", "Its runs, timed or not, include those on the perfect crystal, and any on an element, but not those behind its hull of competing phases."]}}